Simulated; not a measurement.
{"formula": "BaHfF6", "space_group": "Fm-3m", "property": "electric field gradients and quadrupole couplings", "method": {"name": "r²SCAN", "program": "dft", "known_error": "In our tests on 74 crystals, 83 quadrupole couplings of various elements lay typically 10% from the measured ones, and within 25% four times in five, though small ones can be far off."}, "notes": ["The gradients are for atoms at rest. Vzz is the tensor's principal value of largest size.", "Spin–orbit coupling is left out, which can move the gradients at and beside Hf. In our tests it moved some heavy elements' by next to nothing, and Bi's in Bi₂Se₃ by over half.", "The remaining notes are on the crystal's structure and ground state.", "The gap of a halide in r²SCAN is typically 25 to 35% too narrow, by our tests."], "structure": {"cell": {"a": 9.202}, "sites": [["Ba", "4a", 0, 0, 0], ["Hf", "4b", 0.5, 0.5, 0.5], ["F", "24e", 0.2822, 0, 0]], "relaxed_in": "r²SCAN", "starting_structure": "a calculated one from the Open Quantum Materials Database"}, "values": {"sites": {"Ba": {"Vzz_1e21_V_per_m2": 0.0}, "Hf": {"Vzz_1e21_V_per_m2": 0.0}, "F": {"Vzz_1e21_V_per_m2": 3.76, "asymmetry": 0.0, "Vzz_axis": "along ⟨100⟩ (towards a neighbouring Hf)"}}}, "ground_state": {"method": "r²SCAN", "program": "dft", "energy_above_hull_meV_per_atom": 74, "magnetic_order": "none"}, "notes_on_the_results": {"notes": ["Among the atoms of F, Vzz lies along 3 different directions.", "By Löwdin's projections, F's p orbital along the axis of Vzz holds 1.83 electrons, and the two across it 1.89 each on average. These counts move charge from anions to cations, so they compare only between sites with like neighbours, and to about 0.03 electron. In our tests an imbalance of under 0.2 electron followed the gradient poorly.", "The remaining notes are on the crystal's structure and ground state.", "The crystal lies 74 meV per atom above another structure of this formula, one built by analogy with a form of BaZrF₆, in space group P2_1/c."]}, "run_times": {"this_property": ["r²SCAN single point with electric field gradients (8 atoms, 6×6×6 k-mesh): 9 s on 4 vCPUs (Intel Xeon).", "r²SCAN single point (8 atoms, 6×6×6 k-mesh): 10 s on 4 vCPUs (Intel Xeon).", "Together these used 76 vCPU-seconds."]}}